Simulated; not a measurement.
{"material": "amorphous SiO₂/largely crystalline HfO₂ with an oxide layer of 75% Pb and 25% Ta", "family": "dipole layers between amorphous silica and largely crystalline hafnia", "design": {"dopant": "Pb", "codopant": "Ta", "share": 25}, "added_cations_1e14_per_cm2": {"Pb": 5.44, "Ta": 1.81}, "method": "Learned potentials made this structure. NEP89 quenched the two films, and PET-MAD relaxed them, and then, with every mass set to 25 u, melted the middle of the stack at 5000 K, held it at 3200 K for 4.5 ps, cooled it to 1400 K in 9 ps and then to 100 K, and relaxed it. r²SCAN at 500 eV (PAW, Γ point, dipole correction) then relaxed it for up to 12 steps, towards 0.12 eV/Å. Atoms tagged 0 stayed where the potentials put them, and those tagged 2 moved as one body. The undoped stacks' and crystalline oxides' values were calculated beforehand in the DFT code, with the same PAW files. A threshold shift is the vacuum step of a blank, which is the same stack with a layer of HfO₂, less this stack's.", "check_against_measurements": "This method missed its check: for six elements, differences between mean shifts were 0.32 V off, where 0.25 was allowed and predicting no change gives 0.44. That supports a large change's direction, and not its size. The other quantities are unchecked. No measured shift was compared for Pb.", "limits": "There is no silicon channel, gate metal or fixed charge, and the layer was put at the interface by hand. The potentials have no explicit long-range electrostatics. PET-MAD's energies favour large dipoles more than r²SCAN's do, so it probably exaggerates differences between layers. The slab's free faces can set its gap. The melt's height is fixed by an assumed volume for each oxide, which the added thickness mostly repeats.", "note": "This is one small glass. Its step scatters from glass to glass by 0.6 to 1.2 V, depending on the layer, so only the mean of many is a prediction. A state's shares are as the DFT code divides it among the atoms, and another division would give other shares.", "zero_of_the_shifts": "The blank only adds HfO₂ to HfO₂, which should shift nothing, yet its vacuum step lies 0.26 ± 0.05 V from that of the stack with no layer, for an unknown cause. So the zero of these shifts is unsure by about that much, and those from the blank were mostly more negative than the measured ones.", "threshold_shift_of_all_cells_V": {"mean": -0.718, "standard_error": 0.073, "cells": 128, "mean_from_the_stack_with_no_layer": -0.453}, "r2SCAN": {"vacuum_step_hafnia_less_silica_eV": -0.909, "slab_gap_eV": 2.969, "highest_filled_state_shares": {"O": 0.95, "Si": 0.0, "Hf": 0.04, "Pb": 0.01, "Ta": 0.0}, "lowest_empty_state_shares": {"O": 0.3, "Si": 0.01, "Hf": 0.0, "Pb": 0.68, "Ta": 0.0}, "threshold_shift_V": -0.387, "largest_force_left_eV_per_angstrom": 0.054, "dopants": {"Pb": {"effective_coordination_number": 3.13, "oxygen_bond_angstrom": 2.306, "share_of_its_oxygens_on_Si": 0.47, "share_of_its_oxygens_on_Hf": 0.76}, "Ta": {"effective_coordination_number": 6.21, "oxygen_bond_angstrom": 2.011, "share_of_its_oxygens_on_Si": 0.0, "share_of_its_oxygens_on_Hf": 1.0}}, "Si_O_Si_bridges": 44, "oxygens_on_one_Si": 8, "O_O_bonds": 0}, "structure_from_the_learned_potentials": {"cell_angstrom": [10.5, 10.5, 30.0], "elements": "O O Si O O O O Si O O O Si O O O Si O Si Si O O O O O O O Si O Si Si O O O Si O O Si O Si O Si O O O O Si O O Si O Si O O O O Si O O Si O O Si Si O O Si Si O Si Si O O O O Hf O O O O O O O O O Hf Hf O Hf Hf O O Hf O Hf O O O Hf O Hf Hf O O O O O O Hf Hf O O O Hf Hf O O Hf O Hf O O Hf O O O Hf O O O O Hf Hf O Hf O O O Hf O O O O Hf Hf O Pb O Ta O O O O O O O O Pb Pb Pb Pb Pb O Ta", "tags": "1000100110000110010010110010011010101111100110011111001110000100111100112212111222122212111221121121212122212211121212112222122111122211211121211111111111111111111", "positions_angstrom": [[6.474, 9.072, 10.036], [10.329, 9.98, 5.606], [3.38, 1.358, 6.309], [6.757, 5.049, 8.503], [0.757, 9.149, 9.987], [6.169, 8.656, 5.806], [4.841, 9.188, 7.988], [4.672, 9.834, 14.02], [8.226, 3.391, 12.695], [3.032, 5.545, 5.381], [8.821, 7.913, 5.682], [7.364, 7.682, 6.349], [7.902, 3.769, 6.534], [8.481, 8.787, 12.702], [3.988, 9.612, 10.414], [0.332, 0.782, 6.424], [10.494, 8.426, 7.714], [4.264, 2.031, 9.297], [10.331, 9.633, 8.803], [9.469, 2.91, 8.53], [8.577, 7.514, 10.372], [4.723, 3.605, 9.13], [4.694, 6.082, 10.06], [5.528, 0.965, 9.387], [10.488, 4.592, 6.826], [1.016, 7.548, 5.415], [10.178, 3.619, 9.828], [3.54, 8.05, 6.043], [9.413, 3.357, 6.969], [3.679, 6.233, 11.349], [0.12, 2.505, 10.894], [0.295, 0.471, 8.028], [4.145, 3.387, 14.525], [10.304, 8.426, 6.084], [6.111, 9.256, 13.554], [1.853, 0.997, 5.988], [1.389, 8.464, 11.293], [0.175, 7.674, 12.063], [3.31, 0.156, 11.443], [9.112, 4.632, 10.497], [4.116, 6.933, 14.224], [9.912, 2.078, 6.102], [6.963, 6.157, 6.046], [3.022, 4.812, 11.655], [0.891, 4.576, 9.3], [3.625, 4.202, 6.147], [1.872, 6.428, 7.546], [5.226, 6.434, 15.324], [7.815, 8.512, 9.363], [4.534, 6.71, 12.67], [5.679, 4.826, 9.709], [2.91, 5.914, 14.698], [3.558, 1.579, 7.916], [3.666, 2.724, 5.457], [6.554, 4.582, 11.061], [5.219, 9.85, 9.404], [3.326, 1.6, 10.622], [4.324, 0.111, 5.842], [2.386, 6.914, 6.062], [5.187, 4.408, 6.514], [7.48, 7.823, 7.949], [7.661, 9.221, 14.027], [4.714, 9.126, 6.387], [2.556, 3.998, 7.37], [2.546, 7.379, 11.052], [9.051, 7.479, 11.924], [8.056, 4.663, 11.719], [1.97, 9.86, 11.978], [6.7, 4.818, 6.891], [1.29, 4.928, 7.782], [8.42, 6.088, 12.501], [8.785, 9.819, 9.227], [6.405, 5.772, 24.555], [1.155, 8.526, 22.794], [2.851, 3.466, 19.094], [1.147, 5.798, 22.603], [1.067, 7.43, 18.751], [4.152, 0.321, 12.818], [8.586, 4.77, 18.87], [4.659, 8.528, 22.783], [4.658, 0.553, 22.598], [6.406, 0.522, 24.55], [7.982, 8.256, 15.273], [2.903, 5.773, 24.549], [9.908, 9.646, 23.092], [8.153, 1.809, 24.187], [2.904, 4.644, 20.876], [8.154, 7.058, 24.185], [1.143, 0.843, 20.5], [1.01, 4.657, 19.053], [4.422, 1.918, 18.526], [4.655, 1.81, 24.181], [4.654, 3.276, 22.792], [4.591, 0.8, 20.445], [6.477, 4.736, 20.953], [9.905, 8.21, 24.619], [5.984, 3.856, 16.631], [8.128, 0.889, 20.492], [6.403, 8.213, 24.606], [4.737, 5.857, 20.444], [4.655, 7.063, 24.176], [8.39, 2.288, 18.906], [6.403, 2.963, 24.616], [1.166, 9.913, 19.135], [1.151, 3.274, 22.792], [9.902, 5.769, 24.555], [8.161, 8.523, 22.794], [9.884, 8.701, 19.278], [9.9, 4.392, 23.085], [9.902, 2.961, 24.612], [4.802, 7.357, 18.932], [9.924, 7.16, 20.686], [8.13, 5.976, 20.472], [2.902, 4.394, 23.085], [8.045, 10.045, 18.965], [2.908, 8.212, 24.606], [2.908, 8.643, 19.218], [9.908, 0.52, 24.564], [7.921, 9.978, 16.803], [4.683, 9.836, 19.058], [2.902, 2.962, 24.612], [2.908, 9.645, 23.081], [8.161, 0.547, 22.607], [4.656, 5.798, 22.599], [2.901, 7.127, 20.574], [1.153, 1.809, 24.184], [2.909, 0.521, 24.548], [4.709, 4.466, 18.966], [0.941, 2.227, 18.908], [6.324, 1.891, 20.312], [6.323, 2.771, 18.351], [6.405, 4.394, 23.086], [8.151, 3.269, 22.792], [1.152, 7.06, 24.183], [9.881, 4.617, 21.006], [9.82, 9.966, 20.914], [8.152, 5.797, 22.603], [1.159, 6.087, 20.465], [6.417, 9.881, 20.921], [2.925, 9.914, 20.943], [1.15, 0.551, 22.603], [9.738, 9.142, 17.227], [6.412, 9.645, 23.081], [4.197, 4.608, 16.014], [9.882, 2.02, 20.863], [2.225, 3.952, 13.404], [6.383, 7.224, 20.785], [9.915, 3.427, 19.453], [3.73, 8.53, 14.322], [8.047, 0.141, 14.743], [6.875, 1.293, 17.048], [2.897, 1.943, 20.57], [2.796, 3.84, 17.101], [8.044, 7.518, 19.036], [4.817, 0.29, 15.307], [2.768, 8.925, 17.173], [6.303, 2.167, 14.882], [3.159, 0.652, 16.807], [9.149, 1.494, 12.089], [1.036, 7.786, 16.452], [7.19, 6.605, 16.552], [6.509, 8.701, 17.356], [6.311, 8.564, 19.371]]}, "structure_after_r2SCAN": {"cell_angstrom": [10.5, 10.5, 30.0], "elements": "O O Si O O O O Si O O O Si O O O Si O Si Si O O O O O O O Si O Si Si O O O Si O O Si O Si O Si O O O O Si O O Si O Si O O O O Si O O Si O O Si Si O O Si Si O Si Si O O O O Hf O O O O O O O O O Hf Hf O Hf Hf O O Hf O Hf O O O Hf O Hf Hf O O O O O O Hf Hf O O O Hf Hf O O Hf O Hf O O Hf O O O Hf O O O O Hf Hf O Hf O O O Hf O O O O Hf Hf O Pb O Ta O O O O O O O O Pb Pb Pb Pb Pb O Ta", "tags": "1000100110000110010010110010011010101111100110011111001110000100111100112212111222122212111221121121212122212211121212112222122111122211211121211111111111111111111", "positions_angstrom": [[6.466, 9.082, 10.036], [10.329, 9.98, 5.606], [3.38, 1.358, 6.309], [6.757, 5.049, 8.503], [0.748, 9.18, 9.993], [6.169, 8.656, 5.806], [4.841, 9.188, 7.988], [4.632, 9.948, 13.974], [8.198, 3.429, 12.691], [3.032, 5.545, 5.381], [8.821, 7.913, 5.682], [7.364, 7.682, 6.349], [7.902, 3.769, 6.534], [8.446, 8.814, 12.69], [3.969, 9.626, 10.408], [0.332, 0.782, 6.424], [10.494, 8.426, 7.714], [4.253, 2.04, 9.293], [10.331, 9.633, 8.803], [9.469, 2.91, 8.53], [8.571, 7.524, 10.367], [4.723, 3.605, 9.13], [4.688, 6.118, 9.988], [5.514, 0.972, 9.399], [10.488, 4.592, 6.826], [1.016, 7.548, 5.415], [10.165, 3.625, 9.831], [3.54, 8.05, 6.043], [9.413, 3.357, 6.969], [3.669, 6.274, 11.272], [0.089, 2.524, 10.917], [0.295, 0.471, 8.028], [3.949, 3.457, 14.436], [10.304, 8.426, 6.084], [6.058, 9.339, 13.504], [1.853, 0.997, 5.988], [1.374, 8.479, 11.288], [0.154, 7.706, 12.065], [3.28, 0.186, 11.415], [9.083, 4.638, 10.478], [4.012, 7.08, 14.102], [9.912, 2.078, 6.102], [6.963, 6.157, 6.046], [3.074, 4.828, 11.576], [0.881, 4.576, 9.297], [3.625, 4.202, 6.147], [1.872, 6.428, 7.546], [5.085, 6.597, 15.235], [7.806, 8.52, 9.361], [4.499, 6.831, 12.572], [5.665, 4.842, 9.696], [2.787, 6.062, 14.51], [3.558, 1.579, 7.916], [3.666, 2.724, 5.457], [6.529, 4.626, 11.06], [5.208, 9.856, 9.406], [3.276, 1.616, 10.58], [4.324, 0.111, 5.842], [2.386, 6.914, 6.062], [5.187, 4.408, 6.514], [7.48, 7.823, 7.949], [7.605, 9.315, 13.984], [4.714, 9.126, 6.387], [2.556, 3.998, 7.37], [2.494, 7.377, 10.977], [9.031, 7.508, 11.924], [8.037, 4.695, 11.707], [1.965, 9.864, 11.979], [6.7, 4.818, 6.891], [1.29, 4.928, 7.782], [8.422, 6.107, 12.497], [8.779, 9.822, 9.211], [6.281, 6.137, 24.454], [1.031, 8.891, 22.694], [2.721, 3.79, 18.996], [1.022, 6.164, 22.502], [0.943, 7.749, 18.656], [4.133, 0.43, 12.763], [8.499, 5.131, 18.754], [4.535, 8.893, 22.682], [4.533, 0.918, 22.497], [6.281, 0.887, 24.45], [7.894, 8.404, 15.272], [2.778, 6.139, 24.448], [9.783, 10.011, 22.991], [8.029, 2.174, 24.086], [2.782, 4.992, 20.765], [8.03, 7.423, 24.084], [1.014, 1.182, 20.396], [0.897, 4.979, 18.959], [4.276, 2.174, 18.39], [4.531, 2.176, 24.08], [4.529, 3.642, 22.691], [4.451, 1.12, 20.347], [6.366, 5.08, 20.847], [9.78, 8.576, 24.518], [5.816, 4.058, 16.485], [7.997, 1.228, 20.388], [6.278, 8.578, 24.506], [4.616, 6.173, 20.336], [4.53, 7.428, 24.075], [8.248, 2.628, 18.809], [6.278, 3.328, 24.515], [1.048, 10.237, 19.046], [1.026, 3.639, 22.691], [9.778, 6.134, 24.454], [8.037, 8.888, 22.693], [9.766, 9.034, 19.195], [9.776, 4.758, 22.984], [9.777, 3.326, 24.511], [4.681, 7.652, 18.838], [9.804, 7.509, 20.596], [8.013, 6.316, 20.369], [2.777, 4.759, 22.984], [7.912, 10.362, 18.863], [2.784, 8.578, 24.505], [2.785, 8.964, 19.131], [9.784, 0.886, 24.463], [7.8, 10.234, 16.711], [4.56, 10.136, 18.977], [2.778, 3.327, 24.511], [2.784, 10.011, 22.98], [8.036, 0.912, 22.506], [4.532, 6.163, 22.498], [2.771, 7.469, 20.486], [1.029, 2.175, 24.083], [2.785, 0.887, 24.448], [4.604, 4.732, 18.882], [0.805, 2.548, 18.806], [6.177, 2.208, 20.188], [6.17, 3.032, 18.227], [6.281, 4.76, 22.985], [8.027, 3.635, 22.691], [1.028, 7.425, 24.082], [9.757, 4.961, 20.9], [9.689, 10.327, 20.802], [8.028, 6.162, 22.502], [1.039, 6.42, 20.364], [6.304, 10.224, 20.821], [2.796, 10.261, 20.84], [1.026, 0.916, 22.502], [9.638, 9.467, 17.144], [6.287, 10.011, 22.98], [4.036, 4.782, 15.842], [9.749, 2.374, 20.766], [2.082, 4.054, 13.266], [6.267, 7.567, 20.693], [9.79, 3.761, 19.354], [3.639, 8.673, 14.216], [7.992, 0.281, 14.606], [6.782, 1.555, 16.919], [2.772, 2.286, 20.464], [2.653, 4.137, 17.007], [7.928, 7.839, 18.932], [4.775, 0.411, 15.251], [2.654, 9.234, 17.083], [6.176, 2.349, 14.759], [3.062, 0.935, 16.655], [9.032, 1.514, 12.04], [0.904, 8.108, 16.366], [6.994, 6.828, 16.6], [6.364, 8.996, 17.276], [6.184, 8.897, 19.289]]}, "run_times": ["melt and quench of 2 cells with the learned potential PET-MAD, 64 runs (163 atoms): 2,686 to 6,185 s each on 4 vCPUs (AMD EPYC).", "r²SCAN relaxation, 128 runs (163 atoms): 104 to 767 s each on 16 vCPUs (AMD EPYC, Intel Xeon).", "HSE06 single point, 4 runs (163 atoms): 394 to 766 s each on 16 vCPUs (AMD EPYC, Intel Xeon)."]}